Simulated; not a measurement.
{"formula": "V3O4F2", "space_group": "P2_1", "property": "magnetic ordering temperature, exchange couplings and magnons", "method": {"name": "r²SCAN+U (U = 1 eV on V) fit to collinear orders' energies, with a classical Monte Carlo", "program": "The DFT code and UppASD 6.0.2", "known_error": "On oxides and fluorides with a U it was mostly too low, and came within a quarter of the measured ordering temperature for 7 of 9 in our first test but only 1 of 11 in a second, where it gave 0.1 to 2 times the measured one, and it was far too high for a ferromagnetic iodide."}, "notes": ["The Curie–Weiss temperature is much rougher than an ordering temperature, and can have the wrong sign where couplings compete.", "With a U the couplings and magnons may still be too strong. Classical spins order too low, which can hide that in the temperature.", "An element's sites are numbered as they come in the structure.", "The remaining notes are on the crystal's structure and ground state.", "In our tests on oxides, the gap in r²SCAN with a U missed measured ones by 0.5 eV on average, and was about as often too wide as too narrow.", "r²SCAN+U can choose the wrong magnetic order, or give one to a crystal that really has none."], "caution": "Some of these results are doubtful; see the notes after them.", "structure": {"cell": {"a": 5.512, "b": 4.57, "c": 7.583, "beta": 92.97}, "sites": [["V", "2a", 0.0823, 0, 0.3473], ["V", "2a", 0.2675, 0.539, 0.0054], ["V", "2a", 0.3929, 0.0452, 0.6891], ["O", "2a", 0.1207, 0.8288, 0.5741], ["O", "2a", 0.2113, 0.3213, 0.7734], ["O", "2a", 0.2908, 0.7121, 0.2354], ["O", "2a", 0.444, 0.8323, 0.8943], ["F", "2a", 0.0569, 0.2142, 0.1], ["F", "2a", 0.3914, 0.2278, 0.4417]], "relaxed_in": "r²SCAN+U (U = 1 eV on V)", "starting_structure": "a calculated one from the Materials Project"}, "values": {"curie_temperature_K": null}, "ground_state": {"method": "r²SCAN+U", "program": "dft", "energy_above_hull_meV_per_atom": 9, "magnetic_order": "ferromagnetic"}, "notes_on_the_results": {"notes": ["The fit is too poor for any of the figures below to be given as a value. Such a misfit comes from couplings of more than two spins, from orbitals that are filled differently in different orders, or from longer couplings than could be fitted.", "The couplings are from the energies of collinear orders, with the relaxed crystal held. 117 runs were made, in cells of up to 36 atoms, of which 40 are left out, for moments that changed their sizes or directions. The k-meshes have 48 to 96 points.", "They are fitted to E = −Σ J e·e over pairs of unit vectors, so a positive J favours parallel spins. There are 8 couplings, out to 3.5 Å, which take in those of longer bonds. Of the couplings, 1 is too small to tell from none, and taken as none. The fit has no separate term for one bond within that reach, at 3.44 Å, so its coupling is either missing or taken in by others. The fit misses the energies by 4.9 meV per spin, where those energies span 69 meV per spin. The spins are V1 2.0, V2 2.0 and V3 1.0 μB, by the orders' net moments.", "The chief couplings in meV, each with the first atom's number of such neighbours: V2–V3 +10.0 (1 at 2.90 Å), +11.2 (1 at 3.39 Å), +20.0 (1 at 3.43 Å); V1–V3 +6.9 (1 at 3.04 Å), +28.0 (1 at 3.34 Å); V1–V1 +18.9 (2 at 3.41 Å); V1–V2 +13.5 (1 at 3.53 Å).", "All of one atom's couplings add up to: V1 +86.2, V2 +54.6, V3 +76.0 meV.", "In the model this order is stable against every small turn, so no spiral, canting or other order lies lower.", "In a classical Monte Carlo (UppASD) it orders at 170 K, against 289 K in mean field. The Curie–Weiss temperature is +242 K for these classical spins.", "Magnons, by UppASD's linear spin-wave theory without anisotropy: their band is 196 meV wide, and the stiffness D of ħω = Dq² is 101 meV Å², the geometric mean of three principal values that run from 58 to 160. That is an exchange stiffness A of 2.1 pJ/m.", "With the same couplings, quantum spins that all had one S would have mean-field and Curie–Weiss temperatures (S + 1)/S times as large as these classical ones. But the model's moments differ in size, and if the real spins do too, no such factor holds.", "The remaining notes are on the crystal's structure and ground state.", "Another structure of this formula, one from the Materials Project in space group Pmn2_1, lies 8 meV per atom below the crystal."]}, "run_times": {"this_property": ["r²SCAN+U single point, 117 runs (spin-polarised): from 13 s (18 atoms, 96 k-points) to 94 s (36 atoms, 48 k-points) on 16 vCPUs, summing to 83 min.", "UppASD, classical Heisenberg Monte Carlo temperature scan with the model's ground state and spin waves (6 spins and 14 couplings per cell, supercells of some thousands of spins): 23 s on 16 vCPUs (AMD EPYC).", "Together these used 22 vCPU-hours."]}}